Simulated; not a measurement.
{"formula": "YbAl2", "space_group": "Fd-3m", "property": "relaxed structure and ground state", "method": {"name": "revPBE", "program": "dft", "in_general": "The crystal is relaxed with density functional theory in a plane-wave PAW code, using revPBE, a GGA functional, with spin. DFT starts from a learned potential's guess (PET-MAD or PET-OMat) where that lies near the starting structure, and from the starting structure too where the guess goes far. A few collinear magnetic orders are tried wherever a moment survives, and the relaxation keeps the starting symmetry unless such an order lowers it. All this is at 0 K, for perfectly ordered crystals, without zero-point energy, spin–orbit coupling, a Hubbard U or long-range dispersion forces."}, "notes": ["Yb's 4f electrons are in the valence. Functionals often place such levels poorly, and we haven't tested revPBE on them."], "values": {"volume_Å3_per_atom": 20.87, "density_g_per_cm3": 6.02, "formation_energy_eV_per_atom": -0.399, "band_gap_eV": 0.0, "magnetic_order": "none"}, "structure": {"origin_choice": 2, "cell": {"a": 7.942}, "sites": [["Yb", "8a", 0.125, 0.125, 0.125], ["Al", "16d", 0.5, 0.5, 0.5]], "relaxed_in": "revPBE", "starting_structure": "a calculated one from the Materials Project", "before_relaxation": {"space_group": "Fd-3m", "origin_choice": 2, "cell": {"a": 7.973}, "sites": [["Yb", "8a", 0.125, 0.125, 0.125], ["Al", "16d", 0.5, 0.5, 0.5]]}}, "notes_on_the_results": {"notes": ["Relaxed YbAl₂: space group Fd-3m, 6 atoms in the primitive cell, 20.87 Å³ per atom, 6.02 g/cm³", "Neighbours: Yb has 12 Al at 3.29 Å and 4 Yb at 3.44 Å. Al has 6 Al at 2.81 Å and 6 Yb at 3.29 Å [icosahedron].", "Formation energy: −0.399 eV per atom, from fcc Yb (space group Fm-3m) and fcc Al (space group Fm-3m).", "Magnetism: no moments. No lower state came from starting with parallel or opposed spins.", "Band gap (revPBE): none, so it is a metal. The density of states at the Fermi level, averaged over about 0.1 eV, is 0.86 per eV per atom."]}, "run_times": {"this_calculation": ["revPBE single point, 12 runs: from 1 s (6 atoms, 7×7×7 k-mesh, light settings) to 24 s (12 atoms, 216 k-points, spin-polarised, light settings) on 4 vCPUs, summing to 2.3 min.", "revPBE relaxation (6 atoms, 7×7×7 k-mesh, 4 steps): 15 s on 4 vCPUs (Intel Xeon).", "revPBE single point with band energies (6 atoms, 7×7×7 k-mesh, bands at 72 k-points): 4 s on 4 vCPUs (AMD EPYC).", "Together these used 11 vCPU-minutes."]}}